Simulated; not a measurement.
{"material": "amorphous Sc₀.₆Zr₀.₄O₁.₇ on monolayer WSe₂", "family": "amorphous insulators on monolayer channels", "design": {"channel": "WSe2", "host": "Sc", "guest": "Zr", "share": 0.4, "nitrogen": 0}, "what": "one cell of amorphous Sc₀.₆Zr₀.₄O₁.₇", "formula": "Sc24Zr16O68", "method": "Quenched from the melt with the learned potential PET-MAD, which also gave the vibrations, and relaxed with its cell in r²SCAN (our DFT code). The gap with vibrations is from one snapshot, so its difference from the gap at rest is noisy. A gap is at Γ. It passes over one filled level for every 20 anions, and up to as many empty ones that are spread over fewer than ten atoms. The optical permittivity is from r²SCAN in VASP.", "check_against_measurements": {"summary": "This method failed its check, against 20 barriers for holes by photoemission on MoS₂ and WS₂ of one or more layers. A change of insulator was 1.31 eV off (root mean square), where 0.5 was allowed and predicting no change gives 1.28. The values were 1.0 eV off, and the worst, one each of TiO₂ and ZnO, 2.5 eV. Three changes of channel on silica were 0.95 eV off, against 0.57. Six conduction edges by internal photoemission were from 0.4 eV too low to 1.4 eV too high. These figures are from before hydrogen was tethered to the anions in the melt. The channel's gap, which the barrier for electrons subtracts, is unchecked, as are the density, the permittivity and the bonds.", "properties": {}}, "caveats": ["By our own rule, a cell is partly crystallised if its cations' strongest Bragg peak is over half a perfect crystal's. Glassy ones have 0.15 to 0.4 of it, and some lie between.", "The hybrid's gaps of these glasses can miss those of real films by about 2 eV either way. Silica's is 9.9 eV against a measured 8.9 (Afanas'ev and Stesmans, 2000)."], "quench_ps": 13.8, "partly_crystallised": false, "density_g_cm3": 4.552, "optical_permittivity_zz": 4.492, "gap_ev": {"r2scan": 4.179, "hse06": 5.314, "dielectric_dependent_pbe0": 5.815, "dielectric_dependent_pbe0_with_vibrations": 5.659}, "cations": {"Sc": {"anions_around": 6.292, "median_bond_angstrom": 2.126}, "Zr": {"anions_around": 6.562, "median_bond_angstrom": 2.146}}, "largest_force_left_ev_angstrom": 0.041, "structure_from_learned_potential": {"lattice_angstrom": [[10.968, 0.0, 0.0], [0.0, 10.968, 0.0], [0.0, 0.0, 10.968]], "sites_fractional": [["Zr", 0.8772, 0.3584, 0.4153], ["O", 0.4311, 0.3881, 0.0223], ["O", 0.1271, 0.9668, 0.6408], ["Zr", 0.8828, 0.5633, 0.6818], ["Sc", 0.759, 0.5574, 0.9446], ["Zr", 0.0559, 0.8362, 0.2196], ["O", 0.6237, 0.1197, 0.2579], ["Sc", 0.0276, 0.6789, 0.9716], ["Sc", 0.7508, 0.8128, 0.771], ["O", 0.1789, 0.0461, 0.4198], ["Sc", 0.0154, 0.1077, 0.3558], ["O", 0.7043, 0.5392, 0.6048], ["O", 0.662, 0.984, 0.7057], ["Sc", 0.8524, 0.5709, 0.2214], ["Sc", 0.3198, 0.9478, 0.3304], ["Sc", 0.2857, 0.818, 0.94], ["Zr", 0.2035, 0.6177, 0.7141], ["O", 0.8928, 0.0236, 0.4872], ["Sc", 0.9912, 0.8668, 0.5716], ["O", 0.6724, 0.3964, 0.0232], ["O", 0.1856, 0.9662, 0.1878], ["O", 0.5045, 0.1509, 0.9878], ["O", 0.2409, 0.2914, 0.5728], ["Zr", 0.1819, 0.3507, 0.3716], ["O", 0.3878, 0.8483, 0.4857], ["O", 0.3919, 0.0896, 0.2138], ["Sc", 0.5473, 0.3137, 0.9031], ["O", 0.0551, 0.4981, 0.7061], ["O", 0.3664, 0.5824, 0.6136], ["O", 0.7992, 0.2845, 0.5669], ["O", 0.3647, 0.6647, 0.8482], ["O", 0.8431, 0.7392, 0.6097], ["O", 0.5853, 0.7711, 0.638], ["O", 0.529, 0.6458, 0.3723], ["Zr", 0.8016, 0.0998, 0.6327], ["O", 0.4631, 0.8607, 0.2165], ["O", 0.9295, 0.5248, 0.495], ["O", 0.9453, 0.8127, 0.0671], ["O", 0.1199, 0.7077, 0.5795], ["Sc", 0.1123, 0.3226, 0.7472], ["O", 0.6444, 0.869, 0.421], ["O", 0.5315, 0.4496, 0.7745], ["O", 0.8964, 0.9502, 0.7226], ["Zr", 0.1198, 0.0919, 0.0774], ["Sc", 0.8377, 0.9639, 0.0596], ["O", 0.2271, 0.4121, 0.1874], ["O", 0.3985, 0.5998, 0.1153], ["Zr", 0.0495, 0.3938, 0.0981], ["O", 0.2578, 0.1947, 0.0158], ["Sc", 0.0518, 0.0313, 0.795], ["O", 0.0423, 0.3225, 0.9199], ["O", 0.8118, 0.4304, 0.8063], ["Sc", 0.6662, 0.3702, 0.6581], ["O", 0.9981, 0.4302, 0.2796], ["O", 0.2423, 0.7565, 0.3162], ["Zr", 0.5279, 0.9487, 0.5652], ["O", 0.3422, 0.281, 0.3468], ["O", 0.0346, 0.265, 0.4538], ["O", 0.2604, 0.4396, 0.7901], ["O", 0.6528, 0.0927, 0.5015], ["O", 0.8864, 0.6699, 0.8395], ["O", 0.7256, 0.9094, 0.9258], ["Sc", 0.3619, 0.2679, 0.1591], ["O", 0.9472, 0.999, 0.2169], ["O", 0.5273, 0.33, 0.5432], ["O", 0.1932, 0.98, 0.9225], ["O", 0.0382, 0.6466, 0.232], ["O", 0.4283, 0.2369, 0.7794], ["Sc", 0.6303, 0.05, 0.8753], ["Sc", 0.0578, 0.637, 0.422], ["Sc", 0.3249, 0.5119, 0.949], ["Zr", 0.7233, 0.2628, 0.1772], ["O", 0.6505, 0.6708, 0.854], ["O", 0.8884, 0.2956, 0.0868], ["Sc", 0.746, 0.0146, 0.3539], ["Zr", 0.3462, 0.0973, 0.8731], ["O", 0.1553, 0.5371, 0.0162], ["Sc", 0.6944, 0.6946, 0.5002], ["O", 0.3896, 0.0067, 0.6995], ["Sc", 0.5173, 0.6338, 0.7413], ["O", 0.44, 0.9407, 0.9535], ["O", 0.1856, 0.7562, 0.0777], ["O", 0.1423, 0.7391, 0.8365], ["Sc", 0.3876, 0.3742, 0.6576], ["Zr", 0.8639, 0.2508, 0.9062], ["O", 0.7783, 0.6931, 0.3335], ["Sc", 0.5486, 0.4865, 0.1421], ["O", 0.4141, 0.074, 0.4687], ["O", 0.9674, 0.0776, 0.9648], ["O", 0.698, 0.9159, 0.181], ["O", 0.7372, 0.1322, 0.0229], ["O", 0.9172, 0.5369, 0.049], ["O", 0.2195, 0.5358, 0.3919], ["O", 0.9476, 0.1888, 0.7424], ["Zr", 0.525, 0.0076, 0.1283], ["O", 0.6799, 0.6237, 0.1243], ["O", 0.6985, 0.2124, 0.7954], ["O", 0.1035, 0.218, 0.2143], ["Sc", 0.3639, 0.6764, 0.4499], ["Zr", 0.6193, 0.7555, 0.2495], ["Sc", 0.5112, 0.216, 0.3985], ["O", 0.004, 0.8165, 0.3959], ["O", 0.7557, 0.4236, 0.282], ["O", 0.1945, 0.1561, 0.7625], ["Zr", 0.2338, 0.6107, 0.1943], ["O", 0.5391, 0.3277, 0.2287], ["O", 0.8365, 0.1968, 0.3168], ["Zr", 0.2567, 0.0906, 0.585]]}, "structure_after_r2scan": {"lattice_angstrom": [[10.89, 0.091, -0.047], [0.091, 11.094, 0.076], [-0.047, 0.076, 10.953]], "sites_fractional": [["Zr", 0.8767, 0.3571, 0.4128], ["O", 0.4309, 0.3854, 0.0251], ["O", 0.1319, 0.9684, 0.6421], ["Zr", 0.8823, 0.5642, 0.6828], ["Sc", 0.7577, 0.5548, 0.9455], ["Zr", 0.0502, 0.8348, 0.2229], ["O", 0.6262, 0.1141, 0.2509], ["Sc", 0.0261, 0.6805, 0.9728], ["Sc", 0.7514, 0.8127, 0.7694], ["O", 0.1806, 0.0497, 0.4222], ["Sc", 0.0177, 0.1075, 0.3498], ["O", 0.7002, 0.544, 0.6097], ["O", 0.6661, 0.9868, 0.7018], ["Sc", 0.8507, 0.5693, 0.2228], ["Sc", 0.3177, 0.9501, 0.3311], ["Sc", 0.2854, 0.8161, 0.9424], ["Zr", 0.205, 0.6188, 0.7177], ["O", 0.8981, 0.0238, 0.4869], ["Sc", 0.9962, 0.8676, 0.5734], ["O", 0.6709, 0.3956, 0.0214], ["O", 0.1717, 0.97, 0.1968], ["O", 0.5077, 0.1445, 0.9815], ["O", 0.2396, 0.2964, 0.5746], ["Zr", 0.1821, 0.3523, 0.3748], ["O", 0.3867, 0.8523, 0.487], ["O", 0.3869, 0.0884, 0.2119], ["Sc", 0.5441, 0.3116, 0.9022], ["O", 0.0566, 0.5002, 0.703], ["O", 0.3667, 0.584, 0.6153], ["O", 0.7979, 0.2848, 0.564], ["O", 0.3659, 0.6635, 0.8496], ["O", 0.8456, 0.739, 0.6093], ["O", 0.5881, 0.7745, 0.6391], ["O", 0.5294, 0.6514, 0.3784], ["Zr", 0.8046, 0.1005, 0.627], ["O", 0.4578, 0.8608, 0.2183], ["O", 0.9249, 0.5229, 0.4927], ["O", 0.9448, 0.815, 0.0664], ["O", 0.1248, 0.7086, 0.5789], ["Sc", 0.1172, 0.3259, 0.7486], ["O", 0.6452, 0.8707, 0.4184], ["O", 0.5324, 0.4491, 0.7753], ["O", 0.9005, 0.9477, 0.7216], ["Zr", 0.1263, 0.094, 0.0722], ["Sc", 0.8367, 0.9643, 0.0593], ["O", 0.226, 0.4108, 0.1892], ["O", 0.399, 0.5949, 0.1219], ["Zr", 0.0489, 0.3933, 0.0967], ["O", 0.2627, 0.1947, 0.0129], ["Sc", 0.0518, 0.0312, 0.7947], ["O", 0.0448, 0.3228, 0.9196], ["O", 0.8143, 0.43, 0.8066], ["Sc", 0.669, 0.3724, 0.6595], ["O", 0.9973, 0.429, 0.2786], ["O", 0.2407, 0.7559, 0.3175], ["Zr", 0.5329, 0.9501, 0.5614], ["O", 0.3418, 0.2776, 0.3493], ["O", 0.0351, 0.2619, 0.4504], ["O", 0.2612, 0.4416, 0.7931], ["O", 0.6562, 0.093, 0.4954], ["O", 0.8864, 0.6679, 0.84], ["O", 0.729, 0.9121, 0.9217], ["Sc", 0.3599, 0.2686, 0.1623], ["O", 0.9262, 0.9907, 0.2299], ["O", 0.5285, 0.3282, 0.5457], ["O", 0.1946, 0.98, 0.9232], ["O", 0.0357, 0.6467, 0.2348], ["O", 0.4229, 0.2409, 0.7802], ["Sc", 0.6358, 0.0543, 0.8701], ["Sc", 0.0552, 0.6361, 0.4258], ["Sc", 0.326, 0.5126, 0.9526], ["Zr", 0.7247, 0.2584, 0.1746], ["O", 0.6514, 0.6724, 0.8541], ["O", 0.8882, 0.298, 0.0844], ["Sc", 0.7517, 0.009, 0.347], ["Zr", 0.3477, 0.0949, 0.8705], ["O", 0.1553, 0.539, 0.0182], ["Sc", 0.6942, 0.6969, 0.4991], ["O", 0.3946, 0.0102, 0.7009], ["Sc", 0.5206, 0.6331, 0.739], ["O", 0.4351, 0.9369, 0.9583], ["O", 0.1852, 0.7569, 0.0808], ["O", 0.141, 0.7407, 0.8375], ["Sc", 0.3886, 0.378, 0.6565], ["Zr", 0.8644, 0.252, 0.9044], ["O", 0.7764, 0.6927, 0.3315], ["Sc", 0.5523, 0.481, 0.1452], ["O", 0.4162, 0.075, 0.4682], ["O", 0.9702, 0.0791, 0.9673], ["O", 0.6918, 0.9097, 0.1735], ["O", 0.7414, 0.1345, 0.0187], ["O", 0.9164, 0.5386, 0.0505], ["O", 0.2185, 0.5353, 0.3928], ["O", 0.9453, 0.1862, 0.7422], ["Zr", 0.5204, 0.0044, 0.1261], ["O", 0.677, 0.621, 0.1241], ["O", 0.6967, 0.217, 0.7933], ["O", 0.1023, 0.2165, 0.2083], ["Sc", 0.3609, 0.6827, 0.4523], ["Zr", 0.6149, 0.7535, 0.2466], ["Sc", 0.5164, 0.2144, 0.401], ["O", 0.0023, 0.8136, 0.3987], ["O", 0.7521, 0.4222, 0.2776], ["O", 0.1931, 0.1559, 0.7618], ["Zr", 0.2319, 0.6094, 0.1977], ["O", 0.5393, 0.3219, 0.2307], ["O", 0.8369, 0.1981, 0.3159], ["Zr", 0.2583, 0.0929, 0.5858]]}, "run_times": ["r²SCAN and HSE06 on the channel in our DFT code, 2 runs (3 to 12 atoms): 24 to 45 s each on 16 vCPUs (AMD EPYC, Intel Xeon).", "melt, quench and vibrations of the glass with PET-MAD, 6 runs (108 atoms): 1,836 to 2,384 s each on 4 vCPUs (AMD EPYC).", "r²SCAN relaxation of the glass in our DFT code, 6 runs (108 atoms): 117 to 609 s each on 16 vCPUs (AMD EPYC, Intel Xeon).", "levels of the glass in our DFT code, once with HSE06 and twice with dielectric-dependent PBE0, 6 runs (108 atoms): 247 to 283 s each on 16 vCPUs (AMD EPYC).", "melt and quench of the film with PET-MAD, 16 runs (139 atoms): 2,027 to 5,339 s each on 4 vCPUs (AMD EPYC).", "relaxation of the sheet on the film with PET-MAD and D3, 16 runs (175 atoms): 503 to 1,194 s each on 4 vCPUs (AMD EPYC).", "r²SCAN+rVV10 relaxation of the stack in our DFT code, 16 runs (175 atoms): 86 to 347 s each on 16 vCPUs (AMD EPYC)."]}